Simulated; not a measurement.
{"formula": "SnGeTe2", "space_group": "R-3m", "property": "phonon spectrum", "method": {"name": "harmonic phonons by finite displacements in r²SCAN+rVV10", "program": "Our DFT code for the forces and phonopy 4.13 for the interpolation, with our own scripts for the force constants and sums", "known_error": "In our tests of r²SCAN, 11 of 136 crystals with a measured structure had an imaginary mode, and in 7 crystals whose lowest mode was at 20i to 73i cm⁻¹, VASP's lay within 9 cm⁻¹ of it."}, "notes": ["The force constants are from frozen waves at 8 distinct wavevectors, on a superlattice that is at least 17 Å across.", "The band gap in r²SCAN+rVV10 is too small for Born charges, so the LO–TO splitting is left out near Γ, and the top of each band of modes may be too low. So may the highest frequency, and any gap between the bands may be too wide or not be real.", "The zone's boundary is listed only where a wave doubles the cell.", "The dispersion's lines are in the reciprocal axes of the conventional cell, and run from Γ up to the wave that doubles the primitive cell. A point with * is interpolated, which is least sure for the lowest branches, and can make a real mode imaginary. Without the LO–TO splitting, its longitudinal modes may be too low at ζ = 0, and any interpolated point is less sure.", "A negative frequency is an imaginary one.", "Wavevectors q are in the reciprocal axes of the conventional cell.", "The values leave out spin–orbit coupling.", "The remaining notes are on the crystal's structure and ground state.", "With spin–orbit coupling a gap in r²SCAN+rVV10 is usually too narrow, so it needn't be nearer the real one than the gap without."], "caution": "Some of these results are doubtful; see the notes after them.", "structure": {"cell": {"a": 4.337, "c": 21.304}, "sites": [["Sn", "3a", 0, 0, 0], ["Ge", "3b", 0, 0, 0.5], ["Te", "6c", 0, 0, 0.2443]], "relaxed_in": "r²SCAN+rVV10", "starting_structure": "a calculated one from the Alexandria database"}, "values": {"has_imaginary_modes": true, "most_imaginary_frequency_cm-1": -72, "most_imaginary_at": "Γ", "highest_frequency_cm-1": 160, "optical_frequencies_at_gamma_cm-1": [-72, -72, -65, 87, 87, 106, 106, 114, 144], "frequencies_at_zone_boundary_cm-1": {"q = (0, 1/2, 1)": [-13, 18, 36, 63, 66, 75, 89, 92, 105, 105, 114, 143], "q = (0, 0, 3/2)": [52, 52, 53, 53, 73, 73, 100, 100, 101, 101, 140, 153], "q = (1/2, 0, 1/2)": [59, 62, 63, 68, 73, 87, 87, 92, 96, 100, 120, 130]}, "dispersion_cm-1": {"(ζ, 0, 0)": {"ζ = 0": [-72, -72, -65, 0, 0, 0, 87, 87, 106, 106, 114, 144], "ζ = 3/8*": [44, 54, 55, 64, 72, 77, 91, 97, 97, 109, 118, 147], "ζ = 3/4": [12, 17, 46, 47, 53, 66, 82, 96, 103, 109, 118, 129], "ζ = 9/8*": [34, 44, 57, 60, 65, 68, 87, 95, 96, 108, 124, 146], "ζ = 3/2": [-13, 18, 36, 63, 66, 75, 89, 92, 105, 105, 114, 143]}, "(ζ, ζ, 0)": {"ζ = 0": [-72, -72, -65, 0, 0, 0, 87, 87, 106, 106, 114, 144], "ζ = 1/6*": [42, 54, 57, 62, 75, 78, 80, 86, 104, 107, 120, 140], "ζ = 1/4": [36, 44, 52, 65, 69, 73, 86, 100, 104, 105, 109, 128], "ζ = 1/3*": [44, 54, 59, 64, 70, 80, 82, 91, 99, 107, 118, 129], "ζ = 1/2": [-13, 18, 36, 63, 66, 75, 89, 92, 105, 105, 114, 143]}, "(0, 0, ζ)": {"ζ = 0": [-72, -72, -65, 0, 0, 0, 87, 87, 106, 106, 114, 144], "ζ = 3/8*": [-60, -60, -40, 16, 16, 23, 83, 83, 108, 109, 109, 150], "ζ = 3/4*": [-10, -10, 41, 41, 43, 71, 74, 74, 99, 112, 112, 158], "ζ = 9/8*": [38, 38, 60, 64, 64, 78, 78, 84, 111, 111, 120, 159], "ζ = 3/2": [52, 52, 53, 53, 73, 73, 100, 100, 101, 101, 140, 153]}}, "density_of_states": {"bin_width_cm-1": 10, "percent_of_modes": [0, 0, 1, 3, 8, 11, 12, 12, 11, 11, 13, 5, 4, 4, 2, 1, 0], "percent_imaginary": 0.6}, "mean_frequency_cm-1": null, "zero_point_energy_meV_per_atom": null, "vibrational_entropy_J_per_K_mol_atoms": null, "isochoric_heat_capacity_J_per_K_mol_atoms": null}, "ground_state": {"method": "r²SCAN+rVV10", "program": "our DFT code", "energy_above_hull_meV_per_atom": 36, "magnetic_order": "none"}, "notes_on_the_results": {"notes": ["With so small a gap the electrons are smeared by 0.15 eV, as a metal's are, which can put some of them across it.", "There are imaginary modes at 2 of the 8 wavevectors that were calculated. The lowest calculated mode is 72i cm⁻¹ at Γ. It has 41% of its kinetic energy on Ge, 40% on Te and 19% on Sn, and moves the atoms mostly perpendicular to c. Ge moves furthest. So the crystal would distort at 0 K, unless zero-point motion prevents it. Heat can make such a structure stable, which harmonic phonons can't show.", "The sums over the modes don't count as values, since they need every mode to be real. With every imaginary mode, which is 0.6% of all, taken as a real one of the same size, the sums over the zone give a mean frequency of 82 cm⁻¹, a zero-point energy of 15.2 meV per atom, and at 298 K an entropy of 50.1 and a heat capacity of 24.6 J/(K·mol of atoms).", "The remaining notes are on the crystal's structure and ground state.", "In r²SCAN+rVV10, a gap as narrow as this crystal's is often half the real one, or less."]}, "run_times": {"this_property": ["Our DFT code, r²SCAN+rVV10 single point (4 atoms, 1,600 k-points): 19 s on 4 vCPUs (AMD EPYC).", "Our DFT code, r²SCAN+rVV10 single point, 33 runs: from 19 s (4 atoms, 1,600 k-points) to 3.0 min (16 atoms, 400 k-points) on 16 vCPUs, summing to 36 min.", "phonopy, phonon spectrum and thermal properties from given force constants (4 atoms): 2 s on 4 vCPUs (AMD EPYC).", "phonopy, phonon density of states from given force constants (4 atoms): 2 s on 4 vCPUs (AMD EPYC).", "phonopy, phonon dispersion from given force constants (4 atoms): 2 s on 4 vCPUs (AMD EPYC).", "Together these used 9.5 vCPU-hours."]}}